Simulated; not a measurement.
{"formula": "Na2SrThBr8", "space_group": "P2/m", "property": "effective masses", "method": {"name": "r²SCAN+rVV10 without spin–orbit coupling or phonons, as the bare bands' conductivity masses, averaged over each edge's carriers at 300 K", "program": "The DFT code and BoltzTraP2 26.3.1"}, "notes": ["A carrier's mass is the harmonic mean over directions.", "The distance to the next band is the least at one k-point, among the states within 0.1 eV of the edge.", "A density-of-states mass gives the effective density of states at 300 K, and can lie under the conductivity mass where a band isn't parabolic.", "Values are capped at 50 mₑ. A heavier mass is only rough, and the interpolation's noise can make it far too light.", "In reality an actinide's 5f bands are much changed by spin–orbit coupling and by correlation, which are left out, so the figures for any edge that is made of them are only a rough guide.", "Coordinates of k are in the reciprocal axes of the conventional cell.", "The remaining notes are on the crystal's structure and ground state.", "The gap of a halide in r²SCAN+rVV10 is typically 25 to 35% too narrow, by our tests.", "With spin–orbit coupling a gap in r²SCAN+rVV10 is usually too narrow, so it needn't be nearer the real one than the gap without."], "caution": "Some of these results are doubtful; see the notes after them.", "structure": {"cell": {"a": 6.624, "b": 8.941, "c": 6.95, "beta": 91.86}, "sites": [["Na", "2i", 0, 0.2374, 0], ["Sr", "1g", 0.5, 0, 0.5], ["Th", "1h", 0.5, 0.5, 0.5], ["Br", "2m", 0.2381, 0, 0.1543], ["Br", "2n", 0.2455, 0.5, 0.1643], ["Br", "4o", 0.2568, 0.269, 0.6551]], "relaxed_in": "r²SCAN+rVV10", "starting_structure": "a calculated one from the Alexandria database"}, "values": {"electron_mass_mₑ": "over 50", "electron_masses_by_direction_mₑ": {"at 7° from a": "over 50", "along b": "over 50", "at 7° from the normal to the ab plane": "over 50"}, "electron_density_of_states_mass_mₑ": 21, "effective_density_of_conduction_states_at_300_K_per_cm3": 2.5e+21, "conduction_bottom_at": "zone-boundary point k = (0.5, 0.5, −0.5)", "distance_to_the_next_conduction_band_eV": 0.01, "hole_mass_mₑ": 8.6, "hole_masses_by_direction_mₑ": {"at 8° from [101]": 3.6, "at 6° from [10−1]": 16, "along b": "over 50"}, "hole_density_of_states_mass_mₑ": 10, "effective_density_of_valence_states_at_300_K_per_cm3": 8.1e+20, "valence_top_at": "Γ", "distance_to_the_next_valence_band_eV": 0.11}, "ground_state": {"method": "r²SCAN+rVV10", "program": "dft", "energy_above_hull_meV_per_atom": 67, "magnetic_order": "none"}, "notes_on_the_results": {"notes": ["Electrons, whose edge lies at the zone-boundary point k = (0.5, 0.5, −0.5): 52 mₑ at 7° from a, 100 along b and 200 at 7° from the normal to the ab plane, with a harmonic mean of 88. Their density-of-states mass, with all bands and valleys, is 21.3 mₑ. At the edge's own wavevector, the next band lies 0.10 eV higher. Among the states within 0.1 eV of the edge, that vertical distance falls to about 0.01 eV.", "Holes, whose edge lies at Γ: 3.59 mₑ at 8° from [101], 15.8 at 6° from [10−1] and 140 along b, with a harmonic mean of 8.60. Their density-of-states mass, with all bands and valleys, is 10.2 mₑ. At the edge's own wavevector, the next band lies 0.29 eV lower. Among the states within 0.1 eV of the edge, that vertical distance falls to about 0.11 eV.", "HSE06 puts the conduction bottom at Γ, so the electrons' masses may differ from these."], "on_the_method": {"known_error": "We have no test on bands as narrow as its electrons' and holes', whose masses depend strongly on the functional, and whose real carriers often hop as small polarons."}}, "run_times": {"this_property": ["r²SCAN+rVV10 single point with band energies, 5 runs (12 atoms, 24 k-points): from 11 s (bands at 293 k-points) to 22 s (bands at 107 k-points) on 16 vCPUs, summing to 82 s.", "r²SCAN+rVV10 single point with band energies (12 atoms, 24 k-points, bands at 1 k-point): 8 s on 4 vCPUs (AMD EPYC).", "BoltzTraP2, band interpolation and Boltzmann transport (12 atoms, 11 bands, 408 irreducible k-points): 5 s on 4 vCPUs (AMD EPYC).", "Together these used 23 vCPU-minutes."]}}